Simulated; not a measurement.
{"formula": "ZrTiO4", "space_group": "P2/c", "property": "surface energy and band edges", "of": {"face": "(1 1 -1)", "termination": "2 O, with O at 0.12 Å beneath it as cut"}, "method": {"name": "r²SCAN on a slab, with HSE06 for the band edges that are marked so", "program": "dft", "known_error": "In our tests on ten faces, ionisation energies were on average 0.4 eV off in HSE06 and 0.8 in r²SCAN, and up to 1.1 and 1.7 too low (MgO), and seven faces' affinities 0.3 and 0.4 eV off on average, and up to 0.9 and 1.2; the surface energy is untested."}, "notes": ["The band edges are the crystal's own, and leave out the face's states in the gap.", "The cut breaks 9.5 Zr–O (2.17 to 2.22 Å) and 4.8 Ti–O (1.95 Å) bonds per nm², for the two new faces together.", "The slab is bare and stoichiometric. A learned potential (PET-OMat) chose its cut and starting positions, from which r²SCAN relaxed it, with its middle held. A reconstruction may have been missed.", "The remaining notes are on the crystal's structure and ground state.", "In a wide-gap oxide of Ti, V, Nb, Ta, Mo or W, the gap in r²SCAN is typically 0 to 15% below the measured edge of absorption, by our tests."], "values": {"surface_energy_J_per_m2": 1.02, "ionisation_energy_eV": 7.68, "electron_affinity_eV": 4.2, "ionisation_energy_hse06_eV": 8.45, "electron_affinity_hse06_eV": 3.7, "gap_at_face_eV": 3.28, "filled_surface_states_above_valence_top_eV": 0.21, "tensile_surface_stress_averaged_over_directions_N_per_m": 3.3, "outer_atoms_move_out_from_slab_middle_A": {"O": {"least": -0.13, "greatest": 0.06}}}, "structure": {"cell": {"a": 4.901, "b": 5.186, "c": 5.047, "beta": 97.34}, "sites": [["Zr", "2e", 0, 0.237, 0.25], ["Ti", "2f", 0.5, 0.6948, 0.25], ["O", "4g", 0.239, 0.0776, 0.5915], ["O", "4g", 0.2558, 0.4355, 0.9941]], "relaxed_in": "r²SCAN", "starting_structure": "a calculated one from the Alexandria database", "slab": {"atoms": 72, "thickness_A": 18.2, "surface_cell": {"a": 6.57, "b": 7.14, "gamma": 116.4}}}, "ground_state": {"method": "r²SCAN", "program": "dft", "energy_above_hull_meV_per_atom": 5, "magnetic_order": "none"}, "run_times": {"this_property": ["The learned potential PET-OMat, first guess at the structure, which DFT may not use (12 atoms): 10 s on 4 vCPUs (Intel Xeon).", "The learned potential PET-OMat, screening and relaxations of candidate slabs, 3 runs (at most 128 atoms): from 48 s (1 face) to 8.9 min (12 faces) on 16 vCPUs (Intel Xeon), summing to 12 min.", "r²SCAN relaxation in a fixed cell, 6 runs (cell with vacuum): from 13 s (24 atoms, 16 k-points, 7 steps) to 34 s (60 atoms, 12 k-points, 8 steps) on 16 vCPUs (AMD EPYC), summing to 2.6 min.", "r²SCAN single point, 7 runs: from 10 s (12 atoms, 100 k-points) to 26 s (48 atoms, 4 k-points, cell with vacuum) on 4 vCPUs (AMD EPYC), summing to 1.7 min.", "r²SCAN single point, 5 runs (cell with vacuum): from 11 s (36 atoms, 20 k-points) to 22 s (60 atoms, 16 k-points) on 16 vCPUs (AMD EPYC), summing to 84 s.", "r²SCAN single point with band energies, 3 runs (cell with vacuum): from 24 s (36 atoms, 20 k-points, bands at 38 k-points) to 49 s (60 atoms, 16 k-points, bands at 29 k-points) on 16 vCPUs (AMD EPYC), summing to 1.8 min.", "r²SCAN single point with band energies, 2 runs (12 atoms, bands at 1 k-point): 8 s (40 k-points) and 8 s (60 k-points) on 4 vCPUs (AMD EPYC).", "HSE06 single point with band energies (12 atoms, 40 k-points, bands at 6 k-points): 17 s on 16 vCPUs (AMD EPYC).", "HSE06 single point, 3 runs (cell with vacuum): from 81 s (24 atoms, 9 k-points) to 7.0 min (48 atoms, 4 k-points) on 16 vCPUs (AMD EPYC), summing to 14 min.", "Together these used 8.7 vCPU-hours.", "These runs were for 3 cuts of its faces together."]}}